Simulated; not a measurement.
{"formula": "PuIBr", "space_group": "C2/m", "property": "electric field gradients and quadrupole couplings", "method": {"name": "r²SCAN+rVV10", "program": "dft", "known_error": "In our tests on 74 crystals, none a known magnet or with a U, 83 quadrupole couplings lay typically 10% from the measured ones, but small ones can be far off, and in four salts with nearly degenerate d orbitals Fe's Mössbauer splittings were mostly 1.6 to 3 times too large."}, "notes": ["The gradients are for atoms at rest. Vzz is the tensor's principal value of largest size. A coupling is the size of eQVzz/h, for the isotope's tabulated quadrupole moment Q (Stone, IAEA, INDC(NDS)-0833, 2021).", "Spin–orbit coupling is left out, which can move the gradients at and beside Pu and I. In our tests it moved some heavy elements' by next to nothing, and Bi's in Bi₂Se₃ by over half.", "The gradients are those of the magnetic state, whose order, uneven filling of the orbitals or slight distortion can give a site a gradient or an asymmetry that the structure's symmetry forbids. Where it makes a site's atoms differ, the largest is given. An NQR line leaves out the hyperfine field of that order, which would split it.", "The remaining notes are on the crystal's structure and ground state.", "A partly filled 5f shell has several states in r²SCAN, and a calculation can end in one that is up to 0.1 eV per atom above the lowest, with another gap and another ranking of the magnetic orders. In our tests, r²SCAN's volumes for metals with moments on plutonium ran from 6% too small to 10% too large. In our tests, r²SCAN put plutonium's dihalides, Pu₂Cl₅ and Pu₂Br₅ 50 to 150 meV per atom below mixtures of the metal and the trihalide. That is doubtful, since a study of the phase diagram of Pu and PuCl₃ found no lower chloride (Los Alamos report LADC-5728).", "The ground state's moments on plutonium are the spins alone, without the orbital moments that spin–orbit coupling brings. The real moments on plutonium, and their order, may be quite different, and in many such metals they vanish.", "DFT can miss strong correlation in the 5f bands of plutonium, so the real states at the Fermi level may be quite different.", "Without a U, r²SCAN+rVV10 can turn an insulating oxide or halide with moments into a metal.", "r²SCAN+rVV10 can give a metal moments that are too large, or that the real one lacks, and can choose the wrong order."], "caution": "Some of these results are doubtful; see the notes after them.", "structure": {"cell": {"a": 15.722, "b": 4.12, "c": 7.077, "beta": 114.8}, "sites": [["Pu", "4i", 0.2495, 0, 0.2618], ["I", "4i", 0.1091, 0, 0.7858], ["Br", "4i", 0.3797, 0, 0.7077]], "relaxed_in": "r²SCAN+rVV10", "starting_structure": "a calculated one from the Alexandria database"}, "values": {"sites": {"Pu": {"Vzz_1e21_V_per_m2": null}, "I": {"Vzz_1e21_V_per_m2": 4.79, "asymmetry": 0.5, "isotope": "127I", "quadrupole_coupling_size_MHz": 79.7, "highest_NQR_line_MHz": 22.9}, "Br": {"Vzz_1e21_V_per_m2": 2.16, "asymmetry": 0.79, "Vzz_axis": "at 47° to its shortest bond (to Pu)", "isotope": "79Br", "quadrupole_coupling_size_MHz": 16.1, "highest_NQR_line_MHz": 8.86}}}, "ground_state": {"method": "r²SCAN+rVV10", "program": "dft", "energy_above_hull_meV_per_atom": 37, "magnetic_order": "ferromagnetic", "kind_of_order_is_decided_in_this_method": false}, "notes_on_the_results": {"notes": ["In 10²¹ V/m², Vzz comes out as −18.0 (asymmetry 0.01) at Pu. That isn't given as a value, since the f shell may be partly filled, and this calculation can't be relied on for which of its orbitals are filled.", "By Löwdin's projections, Br's p orbital along the axis of Vzz holds 1.74 electrons, and the two across it 1.74 each on average. These counts move charge from anions to cations, so they compare only between sites with like neighbours, and to about 0.03 electron. In our tests an imbalance of under 0.2 electron followed the gradient poorly.", "At I, a coarser mesh of k-points may change the gradient by up to a quarter, or by 0.04 × 10²¹ V/m² where it is small.", "The remaining notes are on the crystal's structure and ground state.", "The magnetic order is undecided, since the lowest states are too close to rank with confidence."]}, "run_times": {"this_property": ["r²SCAN+rVV10 single point with electric field gradients, 2 runs (6 atoms, spin-polarised): 1.9 min (1,024 k-points) and 3.3 min (1,920 k-points) on 16 vCPUs (Intel Xeon).", "r²SCAN+rVV10 single point (6 atoms, 480 k-points, spin-polarised): 86 s on 16 vCPUs (Intel Xeon).", "Together these used 1.8 vCPU-hours."]}}